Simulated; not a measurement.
{"material": "LaPd₅ on AlGaN₂(0001)", "family": "contacts to nitride semiconductors", "design": {"semiconductor": "AlGaN2", "face": "(0001)", "contact": "LaPd5"}, "name": "LaPd₅ on AlGaN₂(0001)", "semiconductor": "AlGaN2", "semiconductor_face": "(0001)", "contact": "LaPd5", "contact_structure": "relaxed from COD 1522597", "contact_space_group": "P6/mmm", "spin": "none, so any magnetic order is left out", "terminating_element": null, "segregated_element": null, "method": "Periodic cells of alternating semiconductor and contact, each with two interfaces and its own orientation of the contact, which takes the strain. The learned potential PET-MAD chose each cell's endings and arrangement. Our DFT code then relaxed all but the semiconductor's middle in r²SCAN (PAW, 480 eV). A barrier joins r²SCAN's Fermi level to the bulk's HSE06 band edges through the electrostatic potential in that middle, with spin–orbit coupling in the valence edge. It is the named face's, and the interface energy is the mean of that face's and the opposite one's. The interface energy is against the bulk semiconductor and the strained contact, whose strain energy is the learned potential's, at the chemical potentials given, which are in the middle of any range that is left free, and against the pure element for any added atoms. That with no reservoir has each cell at the potentials that favour it least, of those that the two crystals allow with the difference between the two mixed elements held as given. A relaxation has settled once its forces are under 0.12 eV/Å and the next step promises under 0.03 eV, or once they are under 0.35 eV/Å and two steps have gained under 0.03 eV.", "check_against_measurements": {"summary": "This method failed its comparison with measurements on such contacts. Against published electron barriers of 13 contacts on GaN and AlN, it was 1.16 eV off (root mean square), though studies of n-type and p-type layers differ by more than that among themselves. Within one study, the difference between two contacts was 1.00 eV off, which is worse than the 0.42 eV of predicting none. AlGaN₂, BN, most compounds and interface energies are unchecked. That comparison came before the search was made to favour stoichiometric faces, and a rerun of most of its cases was still worse than predicting none. The calculated gaps of GaN and AlN are 3.15 and 5.61 eV, against a measured 3.43 (Liu et al., MRS Proceedings) and 6.02 (Physical Review B 82, 075208, 2010). So these values are this method's, and aren't known to be a real contact's.", "properties": {}}, "notes": ["across this face the ordered alloy is a stack of pure planes, and each face is tried with only three of its four endings, so which parent compound's layer the contact meets, and a surplus of up to a plane, needn't be a preference", "on this polar face the barrier is rough, as the potential's slope in the semiconductor's middle is followed in a straight line to the face", "every interface is clean and at 0 K; the search lets the outer 3 to 4 Å of each crystal mix, which for a reactive metal can take up most or all of the contact, as that may be only 11 Å thick", "the search is short and can miss the lowest arrangement, and the barriers have no image lowering or band bending", "the k-mesh is shifted to leave out the zone's centre, so states at a band's very edge aren't sampled; a negative barrier means that the Fermi level lies in the band, and its size is rough", "VASP supplied the band edges' small steps from the k-mesh to the true extrema, and the spin–orbit shift", "the two mixed elements' chemical potentials differ as the energies of formation of AlN and GaN do, or as nearly as the contact allows", "in choosing the cells, any more or less N than a stoichiometric face has was priced at whichever end of the semiconductor's range of chemical potentials favours it least", "AlGaN₂ is an ordered crystal, which stands for the alloy with equal parts", "the search could add or remove outer atoms, so the element that meets the contact needn't be the one that usually ends this face"], "electron_barrier_eV": 1.04, "hole_barrier_eV": 3.14, "hse06_band_gap_eV": 4.18, "interface_energy_J_per_m2": 0.98, "interface_energy_with_no_reservoir_J_per_m2": 1.83, "values_are": "means over the cells", "cells_without_a_result": 0, "barrier_standard_error_eV": 0.19, "barrier_standard_error_is": "from the 0.27 eV by which such a contact's cells usually scatter", "chemical_potentials_against_the_elements_eV": {"Al": -2.6, "Ga": -0.65, "N": -0.65, "La": -1.82, "Pd": -0.36}, "cells": [{"contact_face": "(0001)", "contact_strains_percent": [2.0, 2.0], "area_angstrom2": 25.7, "formula": "Al12Ga15La4N27Pd13", "electron_barrier_eV": 1.0, "hole_barrier_eV": 3.18, "interface_energy_J_per_m2": 0.9, "rough_electron_barrier_at_the_opposite_face_eV": 3.26, "k_mesh": [6, 6, 1], "largest_force_eV_per_angstrom": 0.094, "relaxation_settled": true, "thickest_mixed_layer_angstrom": 0.0, "contact_atoms": 17, "contact_atoms_over_3.6_angstrom_from_the_semiconductors": 11, "structure_from_the_learned_potential": {"lattice_angstrom": [[0.0, 5.448, 0.0], [-4.718, -2.724, 0.0], [-0.817, 0.387, 35.203]], "species": ["Pd", "Pd", "Pd", "La", "Pd", "Pd", "N", "N", "N", "Ga", "Ga", "Ga", "N", "N", "N", "Al", "Al", "Al", "N", "N", "N", "Ga", "Ga", "Ga", "N", "N", "N", "Al", "Al", "Al", "N", "N", "N", "Ga", "Ga", "Ga", "N", "N", "N", "Al", "Al", "Al", "N", "N", "N", "Ga", "Ga", "Ga", "N", "N", "N", "Al", "Al", "Al", "Ga", "N", "N", "N", "Ga", "Ga", "La", "Pd", "Pd", "Pd", "Pd", "Pd", "Pd", "La", "La", "Pd", "Pd"], "cartesian_positions_angstrom": [[-3.925, -1.367, -15.016], [-1.562, -0.02, -14.802], [-3.912, 1.36, -14.803], [-1.564, 2.718, -12.762], [-3.189, -0.089, -12.581], [0.054, 5.529, -12.582], [-1.573, 2.722, -10.449], [-3.148, -0.004, -10.494], [0.0, 5.447, -10.495], [-1.572, 4.547, -9.858], [0.005, 1.81, -9.851], [-3.153, 1.81, -9.859], [-1.572, -0.901, -7.885], [0.006, 1.811, -7.881], [-3.152, 1.81, -7.887], [-1.574, 2.723, -7.335], [-3.145, -0.001, -7.315], [0.0, -0.001, -7.315], [-3.146, -0.001, -5.418], [-0.001, -0.001, -5.418], [-1.574, 2.724, -5.429], [-4.72, -0.907, -4.764], [-1.573, 4.538, -4.764], [-3.144, 1.817, -4.764], [-4.718, -0.908, -2.798], [-1.573, 4.54, -2.798], [-3.145, 1.816, -2.798], [-3.145, 0.0, -2.226], [0.0, 0.0, -2.226], [-1.573, 2.724, -2.226], [-3.145, 0.0, -0.334], [0.0, 0.0, -0.334], [-1.573, 2.724, -0.334], [-4.718, -0.908, 0.334], [-1.573, 4.54, 0.334], [-3.145, 1.816, 0.334], [-4.718, -0.908, 2.3], [-1.573, 4.54, 2.3], [-3.145, 1.816, 2.3], [-3.145, 0.0, 2.872], [0.0, 0.0, 2.872], [-1.573, 2.724, 2.872], [-3.136, -0.004, 4.783], [-0.009, -0.004, 4.784], [-1.572, 2.736, 4.783], [-4.717, -0.906, 5.396], [-1.572, 4.541, 5.438], [-3.144, 1.816, 5.395], [0.002, 1.815, 7.356], [-3.142, 1.814, 7.357], [-1.572, -0.91, 7.524], [-1.569, 2.637, 7.95], [-4.642, -2.682, 7.944], [-3.22, 0.041, 7.952], [-1.571, -0.904, 9.831], [-4.667, -2.694, 9.856], [-1.569, 2.67, 9.866], [-3.2, 0.026, 9.871], [-3.146, 1.814, 10.745], [-0.004, 1.807, 10.775], [-1.596, 4.472, 12.835], [-3.942, 3.117, 13.004], [-1.599, 1.725, 13.01], [-3.968, 0.406, 13.082], [-2.367, 3.121, 15.441], [0.0, 4.497, 15.601], [-2.372, 0.41, 15.596], [-0.009, 1.762, 15.85], [-2.371, 3.105, 18.602], [-3.78, 0.682, 18.051], [-5.697, 2.813, 18.037]]}, "structure_relaxed_in_r2scan": {"lattice_angstrom": [[0.0, 5.448, 0.0], [-4.718, -2.724, 0.0], [-0.959, 0.16, 36.213]], "species": ["Pd", "Pd", "Pd", "La", "Pd", "Pd", "N", "N", "N", "Ga", "Ga", "Ga", "N", "N", "N", "Al", "Al", "Al", "N", "N", "N", "Ga", "Ga", "Ga", "N", "N", "N", "Al", "Al", "Al", "N", "N", "N", "Ga", "Ga", "Ga", "N", "N", "N", "Al", "Al", "Al", "N", "N", "N", "Ga", "Ga", "Ga", "N", "N", "N", "Al", "Al", "Al", "Ga", "N", "N", "N", "Ga", "Ga", "La", "Pd", "Pd", "Pd", "Pd", "Pd", "Pd", "La", "La", "Pd", "Pd"], "cartesian_positions_angstrom": [[-3.946, -1.367, -14.799], [-1.583, -0.017, -14.836], [-3.937, 1.357, -14.836], [-1.577, 2.723, -12.793], [-3.139, 0.019, -12.568], [-0.017, 5.429, -12.572], [-1.577, 2.72, -10.495], [-3.151, -0.006, -10.479], [-0.004, 5.445, -10.477], [-1.576, 4.542, -9.857], [0.001, 1.808, -9.856], [-3.156, 1.809, -9.858], [-1.576, -0.911, -7.878], [-0.001, 1.813, -7.878], [-3.149, 1.812, -7.878], [-1.575, 2.72, -7.321], [-3.147, -0.003, -7.316], [-0.003, -0.003, -7.317], [-3.147, -0.002, -5.415], [-0.001, -0.002, -5.416], [-1.574, 2.722, -5.418], [-4.72, -0.91, -4.767], [-1.574, 4.538, -4.767], [-3.146, 1.815, -4.767], [-4.718, -0.908, -2.798], [-1.573, 4.54, -2.798], [-3.145, 1.816, -2.798], [-3.145, 0.0, -2.226], [0.0, 0.0, -2.226], [-1.573, 2.724, -2.226], [-3.145, 0.0, -0.334], [0.0, 0.0, -0.334], [-1.573, 2.724, -0.334], [-4.718, -0.908, 0.334], [-1.573, 4.54, 0.334], [-3.145, 1.816, 0.334], [-4.718, -0.908, 2.3], [-1.573, 4.54, 2.3], [-3.145, 1.816, 2.3], [-3.145, 0.0, 2.872], [0.0, 0.0, 2.872], [-1.573, 2.724, 2.872], [-3.132, 0.009, 4.774], [0.004, 0.01, 4.773], [-1.564, 2.741, 4.774], [-4.709, -0.895, 5.409], [-1.563, 4.553, 5.433], [-3.137, 1.829, 5.408], [0.018, 1.841, 7.372], [-3.128, 1.843, 7.37], [-1.554, -0.882, 7.43], [-1.554, 2.718, 7.946], [-4.67, -2.681, 7.95], [-3.154, 0.044, 7.946], [-1.551, -0.873, 10.198], [-4.667, -2.671, 9.857], [-1.551, 2.726, 9.849], [-3.147, 0.059, 9.848], [-3.121, 1.859, 10.685], [0.03, 1.866, 10.685], [-1.54, 4.614, 14.083], [-3.851, 3.336, 12.831], [-1.49, 1.908, 12.834], [-3.905, 0.588, 12.835], [-3.058, 1.981, 15.046], [-0.135, 4.36, 16.982], [-2.461, 0.241, 16.979], [-0.077, 1.708, 16.169], [-2.541, 2.879, 19.445], [-4.159, 0.078, 19.123], [-5.645, 2.953, 19.159]]}}, {"contact_face": "(10-10)", "contact_strains_percent": [5.5, 2.0], "area_angstrom2": 51.4, "formula": "Al24Ga30La9N54Pd29", "electron_barrier_eV": 1.08, "hole_barrier_eV": 3.11, "interface_energy_J_per_m2": 1.06, "rough_electron_barrier_at_the_opposite_face_eV": 2.34, "k_mesh": [6, 4, 1], "largest_force_eV_per_angstrom": 0.073, "relaxation_settled": true, "thickest_mixed_layer_angstrom": 0.0, "contact_atoms": 38, "contact_atoms_over_3.6_angstrom_from_the_semiconductors": 27, "structure_from_the_learned_potential": {"lattice_angstrom": [[0.0, 5.448, 0.0], [-9.436, 0.0, 0.0], [-2.668, -2.497, 37.745]], "species": ["Pd", "Pd", "Pd", "Pd", "Pd", "Pd", "Pd", "Pd", "La", "La", "Pd", "Pd", "La", "N", "N", "N", "N", "N", "N", "Ga", "Ga", "Ga", "Ga", "Ga", "Ga", "N", "N", "N", "N", "N", "N", "Al", "Al", "Al", "Al", "Al", "Al", "N", "N", "N", "N", "N", "N", "Ga", "Ga", "Ga", "Ga", "Ga", "Ga", "N", "N", "N", "N", "N", "N", "Al", "Al", "Al", "Al", "Al", "Al", "N", "N", "N", "N", "N", "N", "Ga", "Ga", "Ga", "Ga", "Ga", "Ga", "N", "N", "N", "N", "N", "N", "Al", "Al", "Al", "Al", "Al", "Al", "N", "N", "N", "N", "N", "N", "Ga", "Ga", "Ga", "Ga", "Ga", "Ga", "Al", "N", "N", "N", "N", "N", "N", "Al", "Al", "Al", "Al", "Al", "Ga", "Ga", "N", "N", "N", "N", "N", "Ga", "Ga", "Ga", "N", "Ga", "La", "Pd", "La", "Pd", "Pd", "Pd", "Pd", "Pd", "Pd", "Pd", "Pd", "La", "La", "Pd", "Pd", "Pd", "Pd", "Pd", "Pd", "Pd", "Pd", "La", "La", "Pd", "Pd"], "cartesian_positions_angstrom": [[-2.368, 3.298, -15.8], [-7.064, 3.295, -15.794], [-9.434, 4.761, -15.214], [-4.716, 1.89, -15.08], [-4.716, 4.653, -15.016], [-9.436, 2.018, -14.775], [-7.088, 0.62, -14.38], [-2.346, 0.612, -14.416], [-1.852, 3.394, -12.84], [-7.574, 3.406, -12.831], [-4.716, 3.284, -12.727], [-0.006, 0.191, -12.657], [-4.713, 0.58, -12.29], [-4.72, 2.682, -10.588], [-7.859, 2.757, -10.533], [-1.581, 2.756, -10.535], [-0.001, 0.015, -10.528], [-6.269, 5.419, -10.527], [-3.169, 5.419, -10.522], [-0.002, 1.844, -9.92], [-7.866, 4.57, -9.842], [-1.571, 4.57, -9.843], [-6.34, 1.804, -9.855], [-3.098, 1.805, -9.854], [-4.72, 4.466, -9.774], [-0.0, 1.819, -7.92], [-6.286, 1.814, -7.902], [-7.866, 4.548, -7.886], [-3.15, 1.815, -7.901], [-1.57, 4.547, -7.886], [-4.718, 4.519, -7.853], [-7.872, 2.725, -7.334], [-1.564, 2.725, -7.333], [-0.0, 0.014, -7.323], [-3.14, 5.446, -7.312], [-6.296, 5.446, -7.312], [-4.718, 2.706, -7.296], [-6.292, 5.449, -5.423], [-7.865, 2.724, -5.435], [-3.146, 5.449, -5.423], [-4.719, 2.718, -5.414], [-0.001, 0.004, -5.427], [-1.574, 2.724, -5.434], [-7.867, 4.54, -4.763], [-9.437, 1.819, -4.763], [-4.719, 4.54, -4.759], [-6.297, 1.816, -4.757], [-1.571, 4.54, -4.763], [-3.141, 1.816, -4.757], [-7.864, 4.54, -2.798], [-9.436, 1.816, -2.798], [-4.718, 4.54, -2.798], [-6.291, 1.816, -2.798], [-1.573, 4.54, -2.798], [-3.145, 1.816, -2.798], [-6.291, 5.448, -2.226], [-7.864, 2.724, -2.226], [-3.145, 5.448, -2.226], [-4.718, 2.724, -2.226], [0.0, 0.0, -2.226], [-1.573, 2.724, -2.226], [-6.291, 5.448, -0.334], [-7.864, 2.724, -0.334], [-3.145, 5.448, -0.334], [-4.718, 2.724, -0.334], [0.0, 0.0, -0.334], [-1.573, 2.724, -0.334], [-7.864, 4.54, 0.334], [-9.436, 1.816, 0.334], [-4.718, 4.54, 0.334], [-6.291, 1.816, 0.334], [-1.573, 4.54, 0.334], [-3.145, 1.816, 0.334], [-7.864, 4.54, 2.3], [-9.436, 1.816, 2.3], [-4.718, 4.54, 2.3], [-6.291, 1.816, 2.3], [-1.573, 4.54, 2.3], [-3.145, 1.816, 2.3], [-6.291, 5.448, 2.872], [-7.864, 2.724, 2.872], [-3.145, 5.448, 2.872], [-4.718, 2.724, 2.872], [0.0, 0.0, 2.872], [-1.573, 2.724, 2.872], [-6.295, 5.459, 4.789], [-7.867, 2.718, 4.794], [-3.136, 5.449, 4.777], [-4.725, 2.713, 4.788], [-0.005, 0.006, 4.77], [-1.571, 2.725, 4.763], [-7.878, 4.545, 5.402], [-9.456, 1.814, 5.431], [-4.711, 4.542, 5.387], [-6.297, 1.822, 5.422], [-1.562, 4.528, 5.429], [-3.13, 1.82, 5.417], [-4.629, 2.774, 7.941], [-4.708, 4.537, 7.343], [-0.032, 1.819, 7.408], [-1.549, 4.519, 7.4], [-7.88, 4.547, 7.362], [-3.123, 1.825, 7.393], [-6.299, 1.824, 7.561], [-3.129, 5.442, 7.888], [-9.432, 0.014, 7.976], [-1.576, 2.722, 8.045], [-7.978, 2.784, 7.954], [-6.291, 5.343, 7.92], [-6.326, 1.81, 9.715], [-3.186, 1.664, 10.56], [-3.135, 5.393, 9.727], [-9.377, 0.012, 9.853], [-1.601, 2.711, 10.01], [-7.923, 2.772, 9.903], [-6.282, 5.387, 9.849], [-1.548, 4.609, 10.498], [-7.87, 4.582, 10.75], [0.005, 1.769, 10.746], [-4.702, 2.755, 9.91], [-4.67, 4.604, 10.646], [-6.142, 1.92, 12.656], [-0.88, 0.185, 12.748], [-2.292, 2.935, 13.282], [-7.646, 4.917, 13.266], [-8.714, 2.339, 13.216], [-3.744, 5.727, 12.726], [-5.057, 3.93, 14.263], [-0.345, 4.11, 14.96], [-2.524, 0.362, 15.178], [-2.784, 3.155, 15.94], [-7.288, 3.434, 15.718], [0.123, 1.177, 16.185], [-5.164, 0.928, 16.206], [-5.032, 3.642, 17.392], [-0.324, 3.674, 17.62], [-2.675, 2.358, 18.488], [-7.347, 2.306, 18.234], [-2.676, 5.098, 17.919], [-7.359, 5.006, 18.064], [-5.005, 0.833, 19.039], [-0.322, 0.85, 19.018], [-4.927, 3.544, 20.413], [-0.399, 3.536, 20.478], [-2.658, 0.519, 20.468], [-7.389, 0.812, 20.429]]}, "structure_relaxed_in_r2scan": {"lattice_angstrom": [[0.0, 5.448, 0.0], [-9.436, 0.0, 0.0], [-2.553, -2.458, 37.808]], "species": ["Pd", "Pd", "Pd", "Pd", "Pd", "Pd", "Pd", "Pd", "La", "La", "Pd", "Pd", "La", "N", "N", "N", "N", "N", "N", "Ga", "Ga", "Ga", "Ga", "Ga", "Ga", "N", "N", "N", "N", "N", "N", "Al", "Al", "Al", "Al", "Al", "Al", "N", "N", "N", "N", "N", "N", "Ga", "Ga", "Ga", "Ga", "Ga", "Ga", "N", "N", "N", "N", "N", "N", "Al", "Al", "Al", "Al", "Al", "Al", "N", "N", "N", "N", "N", "N", "Ga", "Ga", "Ga", "Ga", "Ga", "Ga", "N", "N", "N", "N", "N", "N", "Al", "Al", "Al", "Al", "Al", "Al", "N", "N", "N", "N", "N", "N", "Ga", "Ga", "Ga", "Ga", "Ga", "Ga", "Al", "N", "N", "N", "N", "N", "N", "Al", "Al", "Al", "Al", "Al", "Ga", "Ga", "N", "N", "N", "N", "N", "Ga", "Ga", "Ga", "N", "Ga", "La", "Pd", "La", "Pd", "Pd", "Pd", "Pd", "Pd", "Pd", "Pd", "Pd", "La", "La", "Pd", "Pd", "Pd", "Pd", "Pd", "Pd", "Pd", "Pd", "La", "La", "Pd", "Pd"], "cartesian_positions_angstrom": [[-2.374, 3.228, -15.797], [-7.061, 3.248, -15.808], [-9.438, 4.676, -15.205], [-4.722, 1.864, -15.031], [-4.715, 4.604, -14.97], [-9.435, 1.945, -14.793], [-7.112, 0.56, -14.4], [-2.324, 0.558, -14.415], [-1.828, 3.326, -12.869], [-7.612, 3.334, -12.868], [-4.722, 3.247, -12.677], [-0.011, 0.158, -12.64], [-4.715, 0.541, -12.306], [-4.718, 2.685, -10.561], [-7.855, 2.756, -10.535], [-1.581, 2.756, -10.535], [0.001, 0.011, -10.499], [-6.26, 5.42, -10.504], [-3.174, 5.42, -10.502], [0.0, 1.84, -9.926], [-7.864, 4.569, -9.851], [-1.571, 4.569, -9.851], [-6.335, 1.805, -9.854], [-3.1, 1.806, -9.853], [-4.718, 4.468, -9.762], [0.0, 1.821, -7.91], [-6.287, 1.816, -7.888], [-7.862, 4.545, -7.878], [-3.148, 1.815, -7.887], [-1.572, 4.546, -7.877], [-4.718, 4.521, -7.837], [-7.873, 2.726, -7.331], [-1.563, 2.727, -7.331], [0.001, 0.012, -7.329], [-3.137, 5.446, -7.311], [-6.298, 5.447, -7.311], [-4.717, 2.706, -7.294], [-6.291, 5.449, -5.414], [-7.863, 2.724, -5.425], [-3.145, 5.449, -5.415], [-4.718, 2.717, -5.406], [0.0, 0.003, -5.423], [-1.573, 2.723, -5.425], [-7.866, 4.539, -4.768], [-9.436, 1.817, -4.768], [-4.718, 4.54, -4.764], [-6.296, 1.815, -4.761], [-1.57, 4.539, -4.768], [-3.14, 1.815, -4.761], [-7.864, 4.54, -2.798], [-9.436, 1.816, -2.798], [-4.718, 4.54, -2.798], [-6.291, 1.816, -2.798], [-1.573, 4.54, -2.798], [-3.145, 1.816, -2.798], [-6.291, 5.448, -2.226], [-7.864, 2.724, -2.226], [-3.145, 5.448, -2.226], [-4.718, 2.724, -2.226], [0.0, 0.0, -2.226], [-1.573, 2.724, -2.226], [-6.291, 5.448, -0.334], [-7.864, 2.724, -0.334], [-3.145, 5.448, -0.334], [-4.718, 2.724, -0.334], [0.0, 0.0, -0.334], [-1.573, 2.724, -0.334], [-7.864, 4.54, 0.334], [-9.436, 1.816, 0.334], [-4.718, 4.54, 0.334], [-6.291, 1.816, 0.334], [-1.573, 4.54, 0.334], [-3.145, 1.816, 0.334], [-7.864, 4.54, 2.3], [-9.436, 1.816, 2.3], [-4.718, 4.54, 2.3], [-6.291, 1.816, 2.3], [-1.573, 4.54, 2.3], [-3.145, 1.816, 2.3], [-6.291, 5.448, 2.872], [-7.864, 2.724, 2.872], [-3.145, 5.448, 2.872], [-4.718, 2.724, 2.872], [0.0, 0.0, 2.872], [-1.573, 2.724, 2.872], [-6.292, 5.461, 4.776], [-7.864, 2.718, 4.781], [-3.136, 5.451, 4.771], [-4.725, 2.716, 4.776], [-0.004, 0.006, 4.763], [-1.572, 2.725, 4.756], [-7.873, 4.545, 5.407], [-9.452, 1.817, 5.435], [-4.714, 4.542, 5.398], [-6.295, 1.822, 5.45], [-1.562, 4.528, 5.433], [-3.134, 1.824, 5.427], [-4.656, 2.764, 7.959], [-4.714, 4.54, 7.345], [-0.031, 1.823, 7.397], [-1.551, 4.522, 7.384], [-7.875, 4.548, 7.354], [-3.13, 1.83, 7.388], [-6.3, 1.825, 7.493], [-3.128, 5.444, 7.901], [-9.433, 0.011, 7.977], [-1.578, 2.727, 8.058], [-7.953, 2.772, 7.956], [-6.293, 5.375, 7.932], [-6.336, 1.814, 9.88], [-3.182, 1.676, 10.616], [-3.12, 5.405, 9.728], [-9.378, 0.01, 9.838], [-1.594, 2.714, 9.997], [-7.931, 2.78, 9.876], [-6.286, 5.394, 9.842], [-1.547, 4.61, 10.548], [-7.877, 4.579, 10.741], [0.006, 1.767, 10.749], [-4.71, 2.759, 9.898], [-4.659, 4.617, 10.642], [-5.954, 2.005, 12.938], [-0.699, 0.136, 12.758], [-2.164, 2.886, 13.345], [-7.496, 4.909, 13.258], [-8.573, 2.342, 13.16], [-3.668, 5.652, 12.721], [-4.863, 4.024, 14.48], [-0.212, 4.058, 14.971], [-2.428, 0.334, 15.149], [-2.616, 3.155, 16.049], [-7.172, 3.441, 15.763], [0.258, 1.128, 16.21], [-5.011, 0.966, 16.4], [-4.916, 3.685, 17.458], [-0.229, 3.654, 17.656], [-2.575, 2.409, 18.617], [-7.222, 2.283, 18.256], [-2.55, 5.156, 17.936], [-7.268, 4.999, 18.123], [-4.88, 0.804, 19.159], [-0.216, 0.872, 19.075], [-4.921, 3.524, 20.479], [-0.16, 3.548, 20.51], [-2.525, 0.487, 20.524], [-7.279, 0.823, 20.51]]}}], "notes_on_the_results": {"notes": ["the search could add or remove atoms at the chemical potentials given, as if from a reservoir, and the interface energy includes what that gained; had the two crystals been their only source, with pure elements left over or the alloy's proportions shifted, the same cells would give 1.83 J/m², or less if those elements reacted in turn"]}, "run_times": ["structure search with the learned potential PET-MAD, 2 runs (71 to 146 atoms): 321 to 843 s each on 16 vCPUs (AMD EPYC).", "r²SCAN relaxation in our DFT code, 2 runs (71 to 146 atoms): 258 to 593 s each on 16 vCPUs (AMD EPYC).", "r²SCAN single point in our DFT code (71 atoms): 137 s on 16 vCPUs (AMD EPYC).", "r²SCAN single point in our DFT code (146 atoms): 317 s on 16 vCPUs (AMD EPYC)."]}